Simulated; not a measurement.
{"formula": "SrY3", "space_group": "P-6m2", "property": "electric field gradients and quadrupole couplings", "method": {"name": "r²SCAN", "program": "dft", "known_error": "These runs use the DFT code's usual PAW data, as the ground state did."}, "notes": ["The gradients are for atoms at rest. Vzz is the tensor's principal value of largest size. A coupling is the size of eQVzz/h, for the isotope's tabulated quadrupole moment Q (Stone, IAEA, INDC(NDS)-0833, 2021). A site's number counts its element's sites in the structure's order.", "The remaining notes are on the crystal's structure and ground state.", "r²SCAN can give a metal moments that are too large, or that the real one lacks, and can choose the wrong order."], "caution": "Some of these results are doubtful; see the notes after them.", "values": {"sites": {"Sr": {"Vzz_1e21_V_per_m2": -7.89, "asymmetry": 0.0, "Vzz_axis": "along c", "isotope": "87Sr", "quadrupole_coupling_size_MHz": 58.2, "highest_NQR_line_MHz": 9.7}, "Y1": {"Vzz_1e21_V_per_m2": 4.0, "asymmetry": 0.0}, "Y2": {"Vzz_1e21_V_per_m2": 1.84, "asymmetry": 0.0}}}, "structure": {"cell": {"a": 3.751, "c": 12.255}, "sites": [["Sr", "1a", 0, 0, 0], ["Y", "1b", 0, 0, 0.5], ["Y", "2h", "1/3", "2/3", 0.2698]], "relaxed_in": "r²SCAN", "starting_structure": "a calculated one from the Alexandria database"}, "ground_state": {"method": "r²SCAN", "program": "dft", "energy_above_hull_meV_per_atom": 101, "magnetic_order": "ferrimagnetic"}, "notes_on_the_results": {"notes": ["At Y1 and Y2, a coarser mesh of k-points may change the gradient by up to a quarter, or by 0.04 × 10²¹ V/m² where it is small.", "The gradients are those of the magnetic state, whose order, uneven filling of the orbitals or slight distortion can give a site a gradient or an asymmetry that the structure's symmetry forbids. Where it makes a site's atoms differ, the largest is given. Vzz runs from +0.24 to +1.84 at Y2. An NQR line leaves out the hyperfine field of that order, which would split it."]}, "run_times": {"this_property": ["r²SCAN single point with electric field gradients (4 atoms, 7,803 k-points, spin-polarised): 2.6 min on 16 vCPUs (Intel Xeon).", "r²SCAN single point with electric field gradients on a coarser k-mesh as a check (4 atoms, 3,388 k-points, spin-polarised): 7.5 min on 4 vCPUs (Intel Xeon).", "Together these used 71 vCPU-minutes."]}}